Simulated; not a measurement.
{"formula": "Ti4IrIn", "space_group": "C2/m", "property": "orbital make-up of the electronic states", "method": {"name": "r²SCAN, with Löwdin's projections of the states", "program": "our DFT code", "known_error": "In our tests on 61 crystals, our DFT code and VASP agreed within 0.05 eV on a centre and 1 point on a share nine times in ten, but another choice of orbitals often changes a share by 10 to 60% of itself, and typically moves a centre by 0.1 eV, or by 0.3 for an early metal's d and 0.7 for a metal's p."}, "notes": ["Our DFT code projects the states on free atoms' orbitals, made orthogonal by Löwdin's method, and our own script averages over energy, so counts and shares are approximate.", "A shell's centre is the mean energy of the middle 80% of its filled states, over all its element's atoms, and its marks are the means around their 10% and 90% points. Its count includes its share of the bonds, so a formally empty shell has one too.", "Energies are from the Fermi level, and states are counted down to −12 eV, or −17 for Ti 3d, In 5s and In 5p. A shell may have gaps between its marks, so its centre is a mean and needn't be a level. Weight in a distant band can pull a mark far out, and the centre too.", "Densities of states are of both spins, and are converged to about 5%, except beside narrow peaks and in dips. Those at the Fermi level are averaged over about 0.1 eV, so beside a steep edge they take in its tail.", "The rest of the states lies in shells that aren't named, such as most elements' outer s, or in no orbital, as between the atoms. Most metals' empty p shells aren't projected on, so their neighbours' counts and shares take in part of that weight.", "These states are calculated without spin–orbit coupling, which would split In 5p and Ir 5d."], "values": {"filled_shells": {"Ti 3d": {"electrons_per_atom": 2.9, "centre_eV": -1.61, "lower_mark_eV": -4.2, "upper_mark_eV": -0.5}, "Ir 5d": {"electrons_per_atom": 8.0, "centre_eV": -3.63, "lower_mark_eV": -4.6, "upper_mark_eV": -2.0}, "In 5s": {"electrons_per_atom": 1.2, "centre_eV": -6.47, "lower_mark_eV": -8.4, "upper_mark_eV": -2.7}, "In 5p": {"electrons_per_atom": 2.7, "centre_eV": -2.93, "lower_mark_eV": -6.1, "upper_mark_eV": -0.7}}, "states_at_the_fermi_level_per_eV_per_atom": 0.61, "mean_states_per_eV_per_atom_in_ranges_from_the_fermi_level": {"−1.5 to 0 eV": 0.99, "−0.3 to 0 eV": 0.57, "0 to 0.3 eV": 0.81, "0 to 1.5 eV": 1.26}, "shares_at_the_fermi_level_percent": {"Ti 3d": 73, "Ir 5d": 10, "In 5p": 6, "In 5s": 1, "the rest": 9}, "states_at_the_fermi_level_per_eV_per_atom_of_its_element": {"Ti 3d": 0.67, "Ir 5d": 0.38, "In 5s": 0.036, "In 5p": 0.21}}, "structure": {"cell": {"a": 10.318, "b": 3.152, "c": 6.515, "beta": 108.24}, "sites": [["Ti", "4i", 0.3296, 0, 0.6826], ["Ti", "4i", 0.339, 0, 0.1487], ["Ir", "2a", 0, 0, 0], ["In", "2c", 0, 0, 0.5]], "relaxed_in": "r²SCAN", "starting_structure": "a calculated one from the Alexandria database"}, "ground_state": {"method": "r²SCAN", "program": "our DFT code", "energy_above_hull_meV_per_atom": 66, "magnetic_order": "none"}, "notes_on_the_results": {"notes": ["Within 1.5 eV of the Fermi level the density of states, per eV and atom and averaged over about 0.1 eV, is highest (1.99) at −0.80 eV. It stays above half of that from −1.18 to −0.58 eV. Within 1.5 eV of the Fermi level it is lowest (0.48) at −0.35 eV."]}, "run_times": {"this_property": ["Our DFT code, r²SCAN single point with density of states (6 atoms, 864 k-points, 5,324-point k-mesh for the density of states): 39 s on 16 vCPUs (AMD EPYC)."]}}